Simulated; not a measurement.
{"formula": "Sr2YZrO6", "space_group": "P2_1/c", "property": "Bader charges", "method": {"name": "r²SCAN, with Bader's analysis of the density", "program": "our DFT code", "known_error": "In our tests on over 100 crystals, our DFT code's and VASP's mean charges of an element differed by 0.01 e in the median, and by about 0.3 e at most, in perchlorates, where our DFT code's match a calculation with all the electrons."}, "notes": ["A Bader charge is not an oxidation state: in a salt it's usually smaller, and in an alloy it also counts how the atoms share the space.", "Our own script averages the atoms' charges, and gives any maximum of the density on a bond between two like atoms of a non-metal or metalloid to those atoms.", "Electrons between the atoms, as in an electride, count as an atom's unless the density has a maximum there.", "The remaining notes are on the crystal's structure and ground state.", "r²SCAN can give a metal moments that are too large, or that the real one lacks, and can choose the wrong order."], "caution": "The crystal's structure or ground state is in some doubt; see the notes after the results.", "values": {"mean_charges_e": {"Sr": 1.61, "Y": 2.2, "Zr": 2.64, "O": -1.35}, "mean_basin_volumes_Å3": {"Sr": 16.8, "Y": 12.1, "Zr": 10.0, "O": 15.4}}, "structure": {"cell": {"a": 5.877, "b": 6.015, "c": 10.232, "beta": 125.09}, "sites": [["Sr", "4e", 0.2622, 0.0441, 0.7482], ["Y", "2a", 0, 0, 0], ["Zr", "2d", 0.5, 0, 0.5], ["O", "4e", 0.1642, 0.0343, 0.2593], ["O", "4e", 0.2645, 0.7012, 0.0482], ["O", "4e", 0.3548, 0.2195, 0.0534]], "relaxed_in": "r²SCAN", "starting_structure": "a calculated one from the Alexandria database"}, "ground_state": {"method": "r²SCAN", "program": "our DFT code", "energy_above_hull_meV_per_atom": 108, "magnetic_order": "ferromagnetic"}, "notes_on_the_results": {"notes": ["The remaining notes are on the crystal's structure and ground state.", "The crystal's carriers and moments are those of holes in its anions' p bands. A functional without exact exchange spreads such holes too far, and so can a hybrid on the same symmetric structure. A real crystal would probably trap them, on single anions or in bonds between two, and not be a magnetic metal."]}, "run_times": {"this_property": ["Our DFT code, r²SCAN single point with Bader charges (20 atoms, 294 k-points, spin-polarised): 58 s on 16 vCPUs (AMD EPYC)."]}}